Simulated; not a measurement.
{"formula": "KMg(NH)(NH2)", "space_group": "Pnma", "property": "band gap", "method": {"name": "HSE06, without phonons or spin–orbit coupling, but for the values that name the coupling", "program": "dft", "known_error": "In our tests on 150 semiconductors to which it gave 1 to 4 eV, HSE06 missed the measured gap by 0.3 eV on average, and was up to about 1 eV too narrow in ionic ones."}, "structure": {"cell": {"a": 9.433, "b": 3.649, "c": 9.788}, "sites": [["K", "4c", 0.2372, 0.25, 0.1713], ["Mg", "4c", 0.4617, 0.25, 0.896], ["N", "4c", 0.0068, 0.25, 0.8106], ["N", "4c", 0.1245, 0.25, 0.4586], ["H", "4c", 0.2328, 0.25, 0.4602], ["H", "8d", 0.0428, 0.0328, 0.8657]], "relaxed_in": "r²SCAN", "starting_structure": "a measured one, of the deuterated compound, from the Crystallography Open Database"}, "values": {"band_gap_eV": 3.11, "gap_type": "direct", "valence_top_at": "Γ", "conduction_bottom_at": "Γ", "least_direct_gap_eV": 3.11, "band_gap_with_spin_orbit_eV": 3.11}, "ground_state": {"method": "r²SCAN", "program": "dft", "energy_above_hull_meV_per_atom": 0, "band_gap_eV": 2.34, "magnetic_order": "none"}, "notes_on_the_results": {"notes": ["Spin–orbit coupling doesn't change the gap in r²SCAN on this structure, and so is taken not to change HSE06's."]}, "run_times": {"this_property": ["HSE06 single point (28 atoms, 32 k-points): 18 s on 16 vCPUs (AMD EPYC).", "r²SCAN+SOC single point with band energies (28 atoms, 32 k-points, with a search for the band edges over many further k-points): 23 s on 16 vCPUs (AMD EPYC).", "Together these used 11 vCPU-minutes.", "Of these, the runs added for a study of the band edges with spin–orbit coupling (methods run: r²SCAN+SOC) used 6.1 vCPU-minutes.", "A calculation may also rest on runs that weren't added for it."]}}